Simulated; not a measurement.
{"formula": "Ca2Ir2ZnGa3", "space_group": "Cm", "property": "orbital make-up of the electronic states", "method": {"name": "r²SCAN, with Löwdin's projections of the states", "program": "our DFT code", "known_error": "In our tests on 61 crystals, our DFT code and VASP agreed within 0.05 eV on a centre and 1 point on a share nine times in ten, but another choice of orbitals often changes a share by 10 to 60% of itself, and typically moves a centre by 0.1 eV, or by 0.3 for an early metal's d and 0.7 for a metal's p."}, "notes": ["Our DFT code projects the states on free atoms' orbitals, made orthogonal by Löwdin's method, and our own script averages over energy, so counts and shares are approximate.", "A shell's centre is the mean energy of the middle 80% of its filled states, over all its element's atoms, and its marks are the means around their 10% and 90% points. Its count includes its share of the bonds, so a formally empty shell has one too.", "In our tests against measurement (in arXiv:1505.05245 and arXiv:2007.11150), r²SCAN put the d states of Zn and Cd 1.6 to 3.2 eV too high.", "Energies are from the Fermi level, and states are counted down to −12 eV, or −17 for Zn 3d, Ga 4s and Ga 4p. A shell may have gaps between its marks, so its centre is a mean and needn't be a level. Weight in a distant band can pull a mark far out, and the centre too.", "Densities of states are of both spins, and are converged to about 5%, except beside narrow peaks and in dips. Those at the Fermi level are averaged over about 0.1 eV, so beside a steep edge they take in its tail.", "The rest of the states lies in shells that aren't named, such as most elements' outer s, or in no orbital, as between the atoms. Most metals' empty p shells aren't projected on, so their neighbours' counts and shares take in part of that weight.", "The empty d shell of Ca is projected on for the shares, and not for the counts.", "The d shell of Ca is wide enough to take in part of the neighbours' states, so its weight at the Fermi level can be too high.", "These states are calculated without spin–orbit coupling, which would split Ir 5d."], "structure": {"cell": {"a": 10.48, "b": 4.149, "c": 7.089, "beta": 90.62}, "sites": [["Ca", "2a", 0, 0, 0], ["Ca", "2a", 0.127, 0, 0.5044], ["Ir", "2a", 0.2766, 0, 0.9985], ["Ir", "2a", 0.8479, 0, 0.5159], ["Zn", "2a", 0.402, 0, 0.3113], ["Ga", "2a", 0.411, 0, 0.6971], ["Ga", "2a", 0.7144, 0, 0.8121], ["Ga", "2a", 0.7329, 0, 0.201]], "relaxed_in": "r²SCAN", "starting_structure": "a calculated one from the Open Quantum Materials Database"}, "values": {"filled_shells": {"Ir 5d": {"electrons_per_atom": 8.4, "centre_eV": -2.58, "lower_mark_eV": -4.6, "upper_mark_eV": -1.1}, "Zn 3d": {"electrons_per_atom": 10.0, "centre_eV": -7.25, "lower_mark_eV": -7.5, "upper_mark_eV": -6.8}, "Ga 4s": {"electrons_per_atom": 1.3, "centre_eV": -6.57, "lower_mark_eV": -9.0, "upper_mark_eV": -2.0}, "Ga 4p": {"electrons_per_atom": 2.4, "centre_eV": -3.05, "lower_mark_eV": -6.8, "upper_mark_eV": -0.4}}, "states_at_the_fermi_level_per_eV_per_atom": 0.48, "mean_states_per_eV_per_atom_in_ranges_from_the_fermi_level": {"−1.5 to 0 eV": 0.48, "−0.3 to 0 eV": 0.51, "0 to 0.3 eV": 0.48, "0 to 1.5 eV": 0.41}, "shares_at_the_fermi_level_percent": {"Ga 4p": 41, "Ir 5d": 25, "Ca 3d": 16, "Ga 4s": 4, "the rest": 14}, "states_at_the_fermi_level_per_eV_per_atom_of_its_element": {"Ca 3d": 0.31, "Ir 5d": 0.47, "Zn 3d": 0.014, "Ga 4s": 0.048, "Ga 4p": 0.52}}, "ground_state": {"method": "r²SCAN", "program": "our DFT code", "energy_above_hull_meV_per_atom": 39, "magnetic_order": "none"}, "notes_on_the_results": {"notes": ["Within 1.5 eV of the Fermi level the density of states, per eV and atom and averaged over about 0.1 eV, is highest (0.57) at the lower end of that range. Within 1.5 eV of the Fermi level it is lowest (0.29) at the upper end of that range."]}, "run_times": {"this_property": ["Our DFT code, r²SCAN single point with density of states, 2 runs (8 atoms, 405 k-points, 2,890-point k-mesh for the density of states): 56 to 80 s each on 16 vCPUs (AMD EPYC).", "Of these, the runs added for the analysis of the shells (methods run: r²SCAN) used 15 vCPU-minutes.", "Of these, the runs added for the analysis of the Fermi level (methods run: r²SCAN) used 21 vCPU-minutes.", "A calculation may also rest on runs that weren't added for it."]}}